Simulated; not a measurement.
{"series": "insertion in a surface bond, as the face changes (reaction: SiH₂(g) + CH₃* → CH₂(SiH₃)*; crystal: 4H-SiC; cover of the other sites: H; other atom's group: H)", "what_changes": "the face", "about": "These values are gathered from the members' own records, and the series may have further members that aren't given here. A pair of members is compared in the methods that have both. The methods disagree on it if two put it in opposite orders, each by more than any stated margin, and it's otherwise too close to tell if one is within that margin. Signs are counted likewise. A percentage is null where the mean size is within the margin. Agreement between methods doesn't show that they're right.", "quantities": [{"quantity": "the barrier from the lowest earlier minimum on the surface to the saddle, in eV", "methods_and_checks": ["Plane-wave PAW DFT on slabs in the DFT code, with no zero-point terms. A learned potential proposed the structures, r²SCAN+rVV10 converged them, and any other method is a single point on those. This sort of step hasn't been checked against measurements. Where 17 of our saddles' energies from the gas were set against experiments, mostly for small molecules on silicon and metals, r²SCAN+rVV10 was off by 0.38 eV on average (70% of their mean size), and too low in 16. On the same structures the error was 0.30 eV (55%) in rev-vdW-DF2, 0.28 eV (51%) in RPBE. RPBE has no dispersion term, so can put a state that dispersion binds, as it does a large adsorbed molecule, far too high. The methods' agreement is therefore also counted without it. A value “on a cluster” is a hybrid's on the slab, corrected to the named method on a cluster that is cut from it, and so isn't independent of that hybrid's."], "members": [{"member": "(000-1) with bilayer steps, at a surface Si atom at a step's edge", "note": "Its own record lists a doubt.", "r²SCAN+rVV10": 0.88, "CCSD(T) on a cluster": 1.11, "HSE06-D3(BJ)": 1.04, "rev-vdW-DF2": 0.9, "RPBE": 0.94, "ωB97M-V": 1.21}, {"member": "(000-1), at a surface C atom", "note": "Its own record lists a doubt.", "r²SCAN+rVV10": 0.75, "CCSD(T) on a cluster": 0.93, "HSE06-D3(BJ)": 0.88, "rev-vdW-DF2": 0.75, "RPBE": 0.84, "ωB97M-V": 1.09}, {"member": "(0001) with bilayer steps, at a surface C atom at a step's edge", "note": "Its own record lists a doubt.", "r²SCAN+rVV10": 1.05, "CCSD(T) on a cluster": 1.24, "HSE06-D3(BJ)": 1.26, "rev-vdW-DF2": 1.04, "RPBE": 1.01, "ωB97M-V": 1.38}, {"member": "(0001), at a surface Si atom", "note": "Its own record lists a doubt.", "r²SCAN+rVV10": 0.72, "CCSD(T) on a cluster": 0.96, "HSE06-D3(BJ)": 0.86, "rev-vdW-DF2": 0.74, "RPBE": 0.83, "ωB97M-V": 1.07}], "agreement": {"margin": 0.03, "all methods but CCSD(T) on a cluster and RPBE": {"on_each_member's_sign": {"agree": 4, "disagree": 0}, "on_each_pair's_order": {"agree": 5, "disagree": 0, "too_close_to_tell": 1}}, "all methods": {"on_each_member's_sign": {"agree": 4, "disagree": 0}, "on_each_pair's_order": {"agree": 5, "disagree": 0, "too_close_to_tell": 1}}, "HSE06-D3(BJ) against r²SCAN+rVV10": {"on_each_member's_sign": {"agree": 4, "disagree": 0}, "on_each_pair's_order": {"agree": 5, "disagree": 0, "too_close_to_tell": 1}, "mean_difference": 0.16, "mean_absolute_difference_as_percent_of_the_mean_size": 18.8, "mean_absolute_difference_in_changes_between_members_as_percent_of_their_mean_size": 23.2}, "rev-vdW-DF2 against r²SCAN+rVV10": {"on_each_member's_sign": {"agree": 4, "disagree": 0}, "on_each_pair's_order": {"agree": 5, "disagree": 0, "too_close_to_tell": 1}, "mean_difference": 0.0075, "mean_absolute_difference_as_percent_of_the_mean_size": 1.5, "mean_absolute_difference_in_changes_between_members_as_percent_of_their_mean_size": 9.8}, "ωB97M-V against r²SCAN+rVV10": {"on_each_member's_sign": {"agree": 4, "disagree": 0}, "on_each_pair's_order": {"agree": 5, "disagree": 0, "too_close_to_tell": 1}, "mean_difference": 0.338, "mean_absolute_difference_as_percent_of_the_mean_size": 39.7, "mean_absolute_difference_in_changes_between_members_as_percent_of_their_mean_size": 6.3}, "CCSD(T) on a cluster against r²SCAN+rVV10": {"on_each_member's_sign": {"agree": 4, "disagree": 0}, "on_each_pair's_order": {"agree": 5, "disagree": 0, "too_close_to_tell": 1}, "mean_difference": 0.21, "mean_absolute_difference_as_percent_of_the_mean_size": 24.7, "mean_absolute_difference_in_changes_between_members_as_percent_of_their_mean_size": 19.6}, "RPBE against r²SCAN+rVV10": {"on_each_member's_sign": {"agree": 4, "disagree": 0}, "on_each_pair's_order": {"agree": 5, "disagree": 0, "too_close_to_tell": 1}, "mean_difference": 0.055, "mean_absolute_difference_as_percent_of_the_mean_size": 8.8, "mean_absolute_difference_in_changes_between_members_as_percent_of_their_mean_size": 42.9}}}, {"quantity": "the largest rise on the whole way from the reactants to the products, any desorption included, in eV", "methods_and_checks": ["Plane-wave PAW DFT on slabs in the DFT code, with no zero-point terms. A learned potential proposed the structures, r²SCAN+rVV10 converged them, and any other method is a single point on those. This sort of step hasn't been checked against measurements. Where 17 of our saddles' energies from the gas were set against experiments, mostly for small molecules on silicon and metals, r²SCAN+rVV10 was off by 0.38 eV on average (70% of their mean size), and too low in 16. On the same structures the error was 0.30 eV (55%) in rev-vdW-DF2, 0.28 eV (51%) in RPBE. RPBE has no dispersion term, so can put a state that dispersion binds, as it does a large adsorbed molecule, far too high. The methods' agreement is therefore also counted without it. A value “on a cluster” is a hybrid's on the slab, corrected to the named method on a cluster that is cut from it, and so isn't independent of that hybrid's."], "members": [{"member": "(000-1) with bilayer steps, at a surface Si atom at a step's edge", "note": "Its own record lists a doubt.", "r²SCAN+rVV10": 0.88, "CCSD(T) on a cluster": 1.11, "HSE06-D3(BJ)": 1.04, "rev-vdW-DF2": 0.9, "RPBE": 0.94, "ωB97M-V": 1.21}, {"member": "(000-1), at a surface C atom", "note": "Its own record lists a doubt.", "r²SCAN+rVV10": 0.75, "CCSD(T) on a cluster": 0.93, "HSE06-D3(BJ)": 0.88, "rev-vdW-DF2": 0.75, "RPBE": 0.84, "ωB97M-V": 1.09}, {"member": "(0001) with bilayer steps, at a surface C atom at a step's edge", "note": "Its own record lists a doubt.", "r²SCAN+rVV10": 1.05, "CCSD(T) on a cluster": 1.24, "HSE06-D3(BJ)": 1.26, "rev-vdW-DF2": 1.04, "RPBE": 1.01, "ωB97M-V": 1.38}, {"member": "(0001), at a surface Si atom", "note": "Its own record lists a doubt.", "r²SCAN+rVV10": 0.72, "CCSD(T) on a cluster": 0.96, "HSE06-D3(BJ)": 0.86, "rev-vdW-DF2": 0.74, "RPBE": 0.83, "ωB97M-V": 1.07}], "agreement": {"margin": 0.03, "all methods but CCSD(T) on a cluster and RPBE": {"on_each_member's_sign": {"agree": 4, "disagree": 0}, "on_each_pair's_order": {"agree": 5, "disagree": 0, "too_close_to_tell": 1}}, "all methods": {"on_each_member's_sign": {"agree": 4, "disagree": 0}, "on_each_pair's_order": {"agree": 5, "disagree": 0, "too_close_to_tell": 1}}, "HSE06-D3(BJ) against r²SCAN+rVV10": {"on_each_member's_sign": {"agree": 4, "disagree": 0}, "on_each_pair's_order": {"agree": 5, "disagree": 0, "too_close_to_tell": 1}, "mean_difference": 0.16, "mean_absolute_difference_as_percent_of_the_mean_size": 18.8, "mean_absolute_difference_in_changes_between_members_as_percent_of_their_mean_size": 23.2}, "rev-vdW-DF2 against r²SCAN+rVV10": {"on_each_member's_sign": {"agree": 4, "disagree": 0}, "on_each_pair's_order": {"agree": 5, "disagree": 0, "too_close_to_tell": 1}, "mean_difference": 0.0075, "mean_absolute_difference_as_percent_of_the_mean_size": 1.5, "mean_absolute_difference_in_changes_between_members_as_percent_of_their_mean_size": 9.8}, "ωB97M-V against r²SCAN+rVV10": {"on_each_member's_sign": {"agree": 4, "disagree": 0}, "on_each_pair's_order": {"agree": 5, "disagree": 0, "too_close_to_tell": 1}, "mean_difference": 0.338, "mean_absolute_difference_as_percent_of_the_mean_size": 39.7, "mean_absolute_difference_in_changes_between_members_as_percent_of_their_mean_size": 6.3}, "CCSD(T) on a cluster against r²SCAN+rVV10": {"on_each_member's_sign": {"agree": 4, "disagree": 0}, "on_each_pair's_order": {"agree": 5, "disagree": 0, "too_close_to_tell": 1}, "mean_difference": 0.21, "mean_absolute_difference_as_percent_of_the_mean_size": 24.7, "mean_absolute_difference_in_changes_between_members_as_percent_of_their_mean_size": 19.6}, "RPBE against r²SCAN+rVV10": {"on_each_member's_sign": {"agree": 4, "disagree": 0}, "on_each_pair's_order": {"agree": 5, "disagree": 0, "too_close_to_tell": 1}, "mean_difference": 0.055, "mean_absolute_difference_as_percent_of_the_mean_size": 8.8, "mean_absolute_difference_in_changes_between_members_as_percent_of_their_mean_size": 42.9}}}, {"quantity": "the saddle's energy from the gas, in eV", "methods_and_checks": ["Plane-wave PAW DFT on slabs in the DFT code, with no zero-point terms. A learned potential proposed the structures, r²SCAN+rVV10 converged them, and any other method is a single point on those. This sort of step hasn't been checked against measurements. Where 17 of our saddles' energies from the gas were set against experiments, mostly for small molecules on silicon and metals, r²SCAN+rVV10 was off by 0.38 eV on average (70% of their mean size), and too low in 16. On the same structures the error was 0.30 eV (55%) in rev-vdW-DF2, 0.28 eV (51%) in RPBE. RPBE has no dispersion term, so can put a state that dispersion binds, as it does a large adsorbed molecule, far too high. The methods' agreement is therefore also counted without it. A value “on a cluster” is a hybrid's on the slab, corrected to the named method on a cluster that is cut from it, and so isn't independent of that hybrid's."], "members": [{"member": "(000-1) with bilayer steps, at a surface Si atom at a step's edge", "note": "Its own record lists a doubt.", "r²SCAN+rVV10": 0.34, "CCSD(T) on a cluster": 0.71, "HSE06-D3(BJ)": 0.41, "rev-vdW-DF2": 0.4, "RPBE": 0.8, "ωB97M-V": 0.78}, {"member": "(000-1), at a surface C atom", "note": "Its own record lists a doubt.", "r²SCAN+rVV10": 0.21, "CCSD(T) on a cluster": 0.59, "HSE06-D3(BJ)": 0.28, "rev-vdW-DF2": 0.26, "RPBE": 0.69, "ωB97M-V": 0.71}, {"member": "(0001) with bilayer steps, at a surface C atom at a step's edge", "note": "Its own record lists a doubt.", "r²SCAN+rVV10": 0.27, "CCSD(T) on a cluster": 0.65, "HSE06-D3(BJ)": 0.36, "rev-vdW-DF2": 0.31, "RPBE": 0.73, "ωB97M-V": 0.75}, {"member": "(0001), at a surface Si atom", "note": "Its own record lists a doubt.", "r²SCAN+rVV10": 0.37, "CCSD(T) on a cluster": 0.73, "HSE06-D3(BJ)": 0.43, "rev-vdW-DF2": 0.42, "RPBE": 0.81, "ωB97M-V": 0.8}], "agreement": {"margin": 0.03, "all methods but CCSD(T) on a cluster and RPBE": {"on_each_member's_sign": {"agree": 4, "disagree": 0}, "on_each_pair's_order": {"agree": 4, "disagree": 0, "too_close_to_tell": 2}}, "all methods": {"on_each_member's_sign": {"agree": 4, "disagree": 0}, "on_each_pair's_order": {"agree": 4, "disagree": 0, "too_close_to_tell": 2}}, "HSE06-D3(BJ) against r²SCAN+rVV10": {"on_each_member's_sign": {"agree": 4, "disagree": 0}, "on_each_pair's_order": {"agree": 5, "disagree": 0, "too_close_to_tell": 1}, "mean_difference": 0.0725, "mean_absolute_difference_as_percent_of_the_mean_size": 24.4, "mean_absolute_difference_in_changes_between_members_as_percent_of_their_mean_size": 16.4}, "rev-vdW-DF2 against r²SCAN+rVV10": {"on_each_member's_sign": {"agree": 4, "disagree": 0}, "on_each_pair's_order": {"agree": 5, "disagree": 0, "too_close_to_tell": 1}, "mean_difference": 0.05, "mean_absolute_difference_as_percent_of_the_mean_size": 16.8, "mean_absolute_difference_in_changes_between_members_as_percent_of_their_mean_size": 10.9}, "ωB97M-V against r²SCAN+rVV10": {"on_each_member's_sign": {"agree": 4, "disagree": 0}, "on_each_pair's_order": {"agree": 4, "disagree": 0, "too_close_to_tell": 2}, "mean_difference": 0.463, "mean_absolute_difference_as_percent_of_the_mean_size": 155.5, "mean_absolute_difference_in_changes_between_members_as_percent_of_their_mean_size": 45.5}, "CCSD(T) on a cluster against r²SCAN+rVV10": {"on_each_member's_sign": {"agree": 4, "disagree": 0}, "on_each_pair's_order": {"agree": 5, "disagree": 0, "too_close_to_tell": 1}, "mean_difference": 0.372, "mean_absolute_difference_as_percent_of_the_mean_size": 125.2, "mean_absolute_difference_in_changes_between_members_as_percent_of_their_mean_size": 12.7}, "RPBE against r²SCAN+rVV10": {"on_each_member's_sign": {"agree": 4, "disagree": 0}, "on_each_pair's_order": {"agree": 5, "disagree": 0, "too_close_to_tell": 1}, "mean_difference": 0.46, "mean_absolute_difference_as_percent_of_the_mean_size": 154.6, "mean_absolute_difference_in_changes_between_members_as_percent_of_their_mean_size": 21.8}}}, {"quantity": "the adsorption energy, in eV", "methods_and_checks": ["Plane-wave PAW DFT on slabs in the DFT code, with no zero-point terms. A learned potential proposed the structures, r²SCAN+rVV10 converged them, and any other method is a single point on those. This sort of step hasn't been checked against measurements. Where 17 of our saddles' energies from the gas were set against experiments, mostly for small molecules on silicon and metals, r²SCAN+rVV10 was off by 0.38 eV on average (70% of their mean size), and too low in 16. On the same structures the error was 0.30 eV (55%) in rev-vdW-DF2, 0.28 eV (51%) in RPBE. RPBE has no dispersion term, so can put a state that dispersion binds, as it does a large adsorbed molecule, far too high. The methods' agreement is therefore also counted without it. A value “on a cluster” is a hybrid's on the slab, corrected to the named method on a cluster that is cut from it, and so isn't independent of that hybrid's."], "members": [{"member": "(000-1) with bilayer steps, at a surface Si atom at a step's edge", "note": "Its own record lists a doubt.", "r²SCAN+rVV10": -0.54, "CCSD(T) on a cluster": -0.4, "HSE06-D3(BJ)": -0.63, "rev-vdW-DF2": -0.5, "RPBE": -0.14, "ωB97M-V": -0.43}, {"member": "(000-1), at a surface C atom", "note": "Its own record lists a doubt.", "r²SCAN+rVV10": -0.54, "CCSD(T) on a cluster": -0.34, "HSE06-D3(BJ)": -0.6, "rev-vdW-DF2": -0.49, "RPBE": -0.16, "ωB97M-V": -0.38}, {"member": "(0001) with bilayer steps, at a surface C atom at a step's edge", "note": "Its own record lists a doubt.", "r²SCAN+rVV10": -0.78, "CCSD(T) on a cluster": -0.59, "HSE06-D3(BJ)": -0.91, "rev-vdW-DF2": -0.73, "RPBE": -0.28, "ωB97M-V": -0.63}, {"member": "(0001), at a surface Si atom", "note": "Its own record lists a doubt.", "r²SCAN+rVV10": -0.35, "CCSD(T) on a cluster": -0.23, "HSE06-D3(BJ)": -0.43, "rev-vdW-DF2": -0.32, "RPBE": -0.02, "ωB97M-V": -0.27}], "agreement": {"margin": 0.03, "all methods but CCSD(T) on a cluster and RPBE": {"on_each_member's_sign": {"agree": 4, "disagree": 0}, "on_each_pair's_order": {"agree": 5, "disagree": 0, "too_close_to_tell": 1}}, "all methods": {"on_each_member's_sign": {"agree": 3, "disagree": 0, "too_close_to_tell": 1}, "on_each_pair's_order": {"agree": 5, "disagree": 0, "too_close_to_tell": 1}}, "HSE06-D3(BJ) against r²SCAN+rVV10": {"on_each_member's_sign": {"agree": 4, "disagree": 0}, "on_each_pair's_order": {"agree": 5, "disagree": 0, "too_close_to_tell": 1}, "mean_difference": -0.09, "mean_absolute_difference_as_percent_of_the_mean_size": 16.3, "mean_absolute_difference_in_changes_between_members_as_percent_of_their_mean_size": 17.1}, "rev-vdW-DF2 against r²SCAN+rVV10": {"on_each_member's_sign": {"agree": 4, "disagree": 0}, "on_each_pair's_order": {"agree": 5, "disagree": 0, "too_close_to_tell": 1}, "mean_difference": 0.0425, "mean_absolute_difference_as_percent_of_the_mean_size": 7.7, "mean_absolute_difference_in_changes_between_members_as_percent_of_their_mean_size": 5.4}, "ωB97M-V against r²SCAN+rVV10": {"on_each_member's_sign": {"agree": 4, "disagree": 0}, "on_each_pair's_order": {"agree": 5, "disagree": 0, "too_close_to_tell": 1}, "mean_difference": 0.125, "mean_absolute_difference_as_percent_of_the_mean_size": 22.6, "mean_absolute_difference_in_changes_between_members_as_percent_of_their_mean_size": 21.7}, "CCSD(T) on a cluster against r²SCAN+rVV10": {"on_each_member's_sign": {"agree": 4, "disagree": 0}, "on_each_pair's_order": {"agree": 5, "disagree": 0, "too_close_to_tell": 1}, "mean_difference": 0.163, "mean_absolute_difference_as_percent_of_the_mean_size": 29.4, "mean_absolute_difference_in_changes_between_members_as_percent_of_their_mean_size": 22.5}, "RPBE against r²SCAN+rVV10": {"on_each_member's_sign": {"agree": 3, "disagree": 0, "too_close_to_tell": 1}, "on_each_pair's_order": {"agree": 5, "disagree": 0, "too_close_to_tell": 1}, "mean_difference": 0.402, "mean_absolute_difference_as_percent_of_the_mean_size": 72.9, "mean_absolute_difference_in_changes_between_members_as_percent_of_their_mean_size": 41.1}}}, {"quantity": "the reaction energy, in eV", "methods_and_checks": ["Plane-wave PAW DFT on slabs in the DFT code, with no zero-point terms. A learned potential proposed the structures, r²SCAN+rVV10 converged them, and any other method is a single point on those. This sort of step hasn't been checked against measurements. Where 17 of our saddles' energies from the gas were set against experiments, mostly for small molecules on silicon and metals, r²SCAN+rVV10 was off by 0.38 eV on average (70% of their mean size), and too low in 16. On the same structures the error was 0.30 eV (55%) in rev-vdW-DF2, 0.28 eV (51%) in RPBE. RPBE has no dispersion term, so can put a state that dispersion binds, as it does a large adsorbed molecule, far too high. The methods' agreement is therefore also counted without it. A value “on a cluster” is a hybrid's on the slab, corrected to the named method on a cluster that is cut from it, and so isn't independent of that hybrid's."], "members": [{"member": "(000-1) with bilayer steps, at a surface Si atom at a step's edge", "note": "Its own record lists a doubt.", "r²SCAN+rVV10": -2.63, "CCSD(T) on a cluster": -2.44, "HSE06-D3(BJ)": -2.64, "rev-vdW-DF2": -2.38, "RPBE": -2.02, "ωB97M-V": -2.42}, {"member": "(000-1), at a surface C atom", "note": "Its own record lists a doubt.", "r²SCAN+rVV10": -2.45, "CCSD(T) on a cluster": -2.25, "HSE06-D3(BJ)": -2.48, "rev-vdW-DF2": -2.22, "RPBE": -1.81, "ωB97M-V": -2.24}, {"member": "(0001) with bilayer steps, at a surface C atom at a step's edge", "note": "Its own record lists a doubt.", "r²SCAN+rVV10": -2.45, "CCSD(T) on a cluster": -2.25, "HSE06-D3(BJ)": -2.46, "rev-vdW-DF2": -2.22, "RPBE": -1.83, "ωB97M-V": -2.25}, {"member": "(0001), at a surface Si atom", "note": "Its own record lists a doubt.", "r²SCAN+rVV10": -2.53, "CCSD(T) on a cluster": -2.34, "HSE06-D3(BJ)": -2.56, "rev-vdW-DF2": -2.28, "RPBE": -1.9, "ωB97M-V": -2.32}], "agreement": {"margin": 0.03, "all methods but CCSD(T) on a cluster and RPBE": {"on_each_member's_sign": {"agree": 4, "disagree": 0}, "on_each_pair's_order": {"agree": 5, "disagree": 0, "too_close_to_tell": 1}}, "all methods": {"on_each_member's_sign": {"agree": 4, "disagree": 0}, "on_each_pair's_order": {"agree": 5, "disagree": 0, "too_close_to_tell": 1}}, "HSE06-D3(BJ) against r²SCAN+rVV10": {"on_each_member's_sign": {"agree": 4, "disagree": 0}, "on_each_pair's_order": {"agree": 5, "disagree": 0, "too_close_to_tell": 1}, "mean_difference": -0.02, "mean_absolute_difference_as_percent_of_the_mean_size": 0.8, "mean_absolute_difference_in_changes_between_members_as_percent_of_their_mean_size": 12.9}, "rev-vdW-DF2 against r²SCAN+rVV10": {"on_each_member's_sign": {"agree": 4, "disagree": 0}, "on_each_pair's_order": {"agree": 5, "disagree": 0, "too_close_to_tell": 1}, "mean_difference": 0.24, "mean_absolute_difference_as_percent_of_the_mean_size": 9.5, "mean_absolute_difference_in_changes_between_members_as_percent_of_their_mean_size": 12.9}, "ωB97M-V against r²SCAN+rVV10": {"on_each_member's_sign": {"agree": 4, "disagree": 0}, "on_each_pair's_order": {"agree": 5, "disagree": 0, "too_close_to_tell": 1}, "mean_difference": 0.208, "mean_absolute_difference_as_percent_of_the_mean_size": 8.3, "mean_absolute_difference_in_changes_between_members_as_percent_of_their_mean_size": 4.8}, "CCSD(T) on a cluster against r²SCAN+rVV10": {"on_each_member's_sign": {"agree": 4, "disagree": 0}, "on_each_pair's_order": {"agree": 5, "disagree": 0, "too_close_to_tell": 1}, "mean_difference": 0.195, "mean_absolute_difference_as_percent_of_the_mean_size": 7.8, "mean_absolute_difference_in_changes_between_members_as_percent_of_their_mean_size": 6.5}, "RPBE against r²SCAN+rVV10": {"on_each_member's_sign": {"agree": 4, "disagree": 0}, "on_each_pair's_order": {"agree": 5, "disagree": 0, "too_close_to_tell": 1}, "mean_difference": 0.625, "mean_absolute_difference_as_percent_of_the_mean_size": 24.9, "mean_absolute_difference_in_changes_between_members_as_percent_of_their_mean_size": 16.1}}}]}